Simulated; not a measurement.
{"material": "amorphous Al₀.₉Ge₀.₁O₁.₅₅ on GaN", "family": "amorphous insulators on GaN and silicon carbide", "design": {"channel": "GaN", "host": "Al", "guest": "Ge", "share": 0.1, "nitrogen": 0}, "what": "one periodic stack of amorphous Al₀.₉Ge₀.₁O₁.₅₅ and GaN(0001), with two interfaces", "formula": "Al46Ga120Ge5H18N120O88", "method": "Quenched from the melt with the learned potential PET-MAD, and partly relaxed in r²SCAN with the channel's inner planes held. The barriers use this stack's line-up, HSE06 edges for the channel, and dielectric-dependent PBE0 edges for the vibrating glass. The channel is two mirrored halves, whose backs are capped with hydrogen and face each other across a gap.", "check_against_measurements": {"summary": "Barriers for holes were compared with 18 photoemission values from three groups, mostly of simple oxides on GaN. A change of insulator within one group's values was 0.63 eV off, against 1.03 eV for predicting no change, but among the metal oxides alone it was hardly better than predicting no change. Barriers for electrons failed the same check (1.6 eV off, no better than no change), and oxynitrides, the interface's own dipole and the other properties are unchecked.", "properties": {"barrier for holes": {"bar": "missed, with an error in a change of 0.63 eV, where 0.5 was allowed and predicting no change gives 1.03", "least_change_taken_as_resolved": "0.65 eV"}}, "failed": {"barrier for electrons": "an error in a change of 1.63 eV, against a bar of 0.50 and 1.60 for predicting no change"}}, "known_limit": "Against 12 measured cases on GaN and SiC, ten of this method's conduction edges were within about 0.8 eV, as often high as low. MgO's was about 3 eV too low, and that of an oxide of Al and Ti 1.5 eV too high. So a change in the barrier for electrons between insulators was no better than predicting none.", "caveats": ["By our own rule, a cell is partly crystallised if its cations' strongest Bragg peak is over half a perfect crystal's. Glassy ones have 0.15 to 0.4 of it, and some lie between.", "The hybrid's gaps of these glasses can miss those of real films by about 2 eV either way. Silica's is 9.9 eV against a measured 8.9 (Afanas'ev and Stesmans, 2000), and MgO's barriers on GaN are 2.3 eV for holes and 0.1 for electrons, against a measured 1.2 and 2.8 (Supardan and colleagues, 2019)."], "against_photoemission": "This very pair wasn't compared. In the check's Al₂O₃ on GaN, the insulator's conduction edge over the channel's valence edge is 0.13 eV above the median of 3 series of measurements (whose values span 0.8 eV), and the barrier for holes is within 0.1 eV of the median of 2 series of measurements (whose values span 0.8 eV). This design may miss by another amount.", "quench_ps": 13.8, "partly_crystallised": false, "strongest_bragg_peak_of_the_cations": 0.242, "barriers_ev": {"electrons": 1.902, "holes": 1.953}, "r2scan_gap_at_one_k_point_ev": 1.99, "largest_force_left_ev_angstrom": 0.081, "structure_from_learned_potential": {"lattice_angstrom": [[9.567, 5.524, 0.0], [-9.567, 5.524, 0.0], [0.0, 0.0, 45.527]], "sites_fractional": [["Ga", 0.0088, 0.5048, 0.6137], ["Ga", 0.1665, 0.8363, 0.6134], ["Ga", 0.9958, 0.9981, 0.6192], ["Ga", 0.1639, 0.333, 0.6159], ["Ga", 0.3403, 0.6722, 0.6151], ["Ga", 0.3347, 0.1705, 0.6141], ["Ga", 0.4934, 0.4941, 0.6147], ["Ga", 0.6671, 0.8305, 0.6146], ["Ga", 0.5018, 0.0021, 0.6135], ["Ga", 0.6675, 0.3308, 0.6158], ["Ga", 0.8217, 0.6564, 0.6196], ["Ga", 0.8377, 0.1702, 0.6162], ["N", 0.1732, 0.673, 0.6007], ["N", 0.3345, 0.003, 0.601], ["N", 0.1631, 0.1643, 0.6025], ["N", 0.3297, 0.501, 0.6018], ["N", 0.5033, 0.837, 0.601], ["N", 0.5029, 0.333, 0.601], ["N", 0.6638, 0.6609, 0.6016], ["N", 0.8328, 0.0011, 0.6027], ["N", 0.67, 0.1664, 0.6014], ["N", 0.837, 0.5003, 0.6032], ["N", 0.992, 0.8274, 0.6044], ["N", 0.0006, 0.334, 0.6011], ["Ga", 0.1679, 0.6675, 0.5583], ["Ga", 0.3336, 0.0006, 0.5583], ["Ga", 0.1653, 0.1657, 0.5595], ["Ga", 0.3327, 0.5001, 0.559], ["Ga", 0.5005, 0.8337, 0.5585], ["Ga", 0.5007, 0.3333, 0.5586], ["Ga", 0.6669, 0.6657, 0.5591], ["Ga", 0.8336, 0.0005, 0.5596], ["Ga", 0.6678, 0.167, 0.5589], ["Ga", 0.8337, 0.5008, 0.5597], ["Ga", 0.9974, 0.8323, 0.5603], ["Ga", 0.0, 0.3329, 0.5587], ["N", 0.0, 0.5, 0.5452], ["N", 0.1667, 0.8333, 0.5452], ["N", 0.0, 0.0, 0.5452], ["N", 0.1667, 0.3333, 0.5452], ["N", 0.3333, 0.6667, 0.5452], ["N", 0.3333, 0.1667, 0.5452], ["N", 0.5, 0.5, 0.5452], ["N", 0.6667, 0.8333, 0.5452], ["N", 0.5, 0.0, 0.5452], ["N", 0.6667, 0.3333, 0.5452], ["N", 0.8333, 0.6667, 0.5452], ["N", 0.8333, 0.1667, 0.5452], ["Ga", 0.0, 0.5, 0.5022], ["Ga", 0.1667, 0.8333, 0.5022], ["Ga", 0.0, 0.0, 0.5022], ["Ga", 0.1667, 0.3333, 0.5022], ["Ga", 0.3333, 0.6667, 0.5022], ["Ga", 0.3333, 0.1667, 0.5022], ["Ga", 0.5, 0.5, 0.5022], ["Ga", 0.6667, 0.8333, 0.5022], ["Ga", 0.5, 0.0, 0.5022], ["Ga", 0.6667, 0.3333, 0.5022], ["Ga", 0.8333, 0.6667, 0.5022], ["Ga", 0.8333, 0.1667, 0.5022], ["N", 0.1667, 0.6667, 0.4881], ["N", 0.3333, 1.0, 0.4881], ["N", 0.1667, 0.1667, 0.4881], ["N", 0.3333, 0.5, 0.4881], ["N", 0.5, 0.8333, 0.4881], ["N", 0.5, 0.3333, 0.4881], ["N", 0.6667, 0.6667, 0.4881], ["N", 0.8333, 1.0, 0.4881], ["N", 0.6667, 0.1667, 0.4881], ["N", 0.8333, 0.5, 0.4881], ["N", 0.0, 0.8333, 0.4881], ["N", 1.0, 0.3333, 0.4881], ["Ga", 0.1667, 0.6667, 0.4451], ["Ga", 0.3333, 1.0, 0.4451], ["Ga", 0.1667, 0.1667, 0.4451], ["Ga", 0.3333, 0.5, 0.4451], ["Ga", 0.5, 0.8333, 0.4451], ["Ga", 0.5, 0.3333, 0.4451], ["Ga", 0.6667, 0.6667, 0.4451], ["Ga", 0.8333, 1.0, 0.4451], ["Ga", 0.6667, 0.1667, 0.4451], ["Ga", 0.8333, 0.5, 0.4451], ["Ga", 0.0, 0.8333, 0.4451], ["Ga", 1.0, 0.3333, 0.4451], ["N", 0.0, 0.5, 0.4311], ["N", 0.1667, 0.8333, 0.4311], ["N", 0.0, 0.0, 0.4311], ["N", 0.1667, 0.3333, 0.4311], ["N", 0.3333, 0.6667, 0.4311], ["N", 0.3333, 0.1667, 0.4311], ["N", 0.5, 0.5, 0.4311], ["N", 0.6667, 0.8333, 0.4311], ["N", 0.5, 0.0, 0.4311], ["N", 0.6667, 0.3333, 0.4311], ["N", 0.8333, 0.6667, 0.4311], ["N", 0.8333, 0.1667, 0.4311], ["Ga", 0.0, 0.5, 0.3881], ["Ga", 0.1667, 0.8333, 0.3881], ["Ga", 0.0, 0.0, 0.3881], ["Ga", 0.1667, 0.3333, 0.3881], ["Ga", 0.3333, 0.6667, 0.3881], ["Ga", 0.3333, 0.1667, 0.3881], ["Ga", 0.5, 0.5, 0.3881], ["Ga", 0.6667, 0.8333, 0.3881], ["Ga", 0.5, 0.0, 0.3881], ["Ga", 0.6667, 0.3333, 0.3881], ["Ga", 0.8333, 0.6667, 0.3881], ["Ga", 0.8333, 0.1667, 0.3881], ["N", 0.1667, 0.6667, 0.374], ["N", 0.3333, 1.0, 0.374], ["N", 0.1667, 0.1667, 0.374], ["N", 0.3333, 0.5, 0.374], ["N", 0.5, 0.8333, 0.374], ["N", 0.5, 0.3333, 0.374], ["N", 0.6667, 0.6667, 0.374], ["N", 0.8333, 1.0, 0.374], ["N", 0.6667, 0.1667, 0.374], ["N", 0.8333, 0.5, 0.374], ["N", 0.0, 0.8333, 0.374], ["N", 1.0, 0.3333, 0.374], ["H", 0.3333, 1.0, 0.3516], ["H", 0.1667, 0.1667, 0.3516], ["H", 0.3333, 0.5, 0.3516], ["H", 0.5, 0.8333, 0.3516], ["H", 0.6667, 0.6667, 0.3516], ["H", 0.6667, 0.1667, 0.3516], ["H", 0.8333, 0.5, 0.3516], ["H", 0.0, 0.8333, 0.3516], ["H", 1.0, 0.3333, 0.3516], ["Ga", 0.9985, 0.4981, 0.9989], ["Ga", 0.1643, 0.8245, 0.0032], ["Ga", 0.0024, 0.003, 0.9988], ["Ga", 0.1656, 0.332, 0.0009], ["Ga", 0.343, 0.6597, 0.9968], ["Ga", 0.3319, 0.1612, 0.001], ["Ga", 0.4965, 0.4896, 0.0003], ["Ga", 0.67, 0.8332, 0.9972], ["Ga", 0.5057, 0.9988, 0.0025], ["Ga", 0.6641, 0.3293, 0.0015], ["Ga", 0.8339, 0.6696, 0.9984], ["Ga", 0.8354, 0.1704, 0.0001], ["N", 0.1721, 0.6592, 0.0132], ["N", 0.3335, 0.9945, 0.0146], ["N", 0.1682, 0.1657, 0.0141], ["N", 0.334, 0.4947, 0.0147], ["N", 0.5024, 0.8292, 0.0131], ["N", 0.4977, 0.3264, 0.0155], ["N", 0.6637, 0.6619, 0.0124], ["N", 0.8336, 0.0008, 0.0133], ["N", 0.6678, 0.1656, 0.0158], ["N", 0.8315, 0.5003, 0.0132], ["N", 0.001, 0.835, 0.0144], ["N", 0.0012, 0.3352, 0.0144], ["Ga", 0.168, 0.6644, 0.0564], ["Ga", 0.3336, 0.9997, 0.0575], ["Ga", 0.1666, 0.1664, 0.057], ["Ga", 0.3335, 0.4997, 0.057], ["Ga", 0.5002, 0.8315, 0.0563], ["Ga", 0.4998, 0.3328, 0.0576], ["Ga", 0.6664, 0.6662, 0.056], ["Ga", 0.833, 1.0, 0.0562], ["Ga", 0.6672, 0.1668, 0.0578], ["Ga", 0.8335, 0.5007, 0.0565], ["Ga", 0.9995, 0.8339, 0.057], ["Ga", 0.0001, 0.3338, 0.057], ["N", 0.0, 0.5, 0.0711], ["N", 0.1667, 0.8333, 0.0711], ["N", 0.0, 0.0, 0.0711], ["N", 0.1667, 0.3333, 0.0711], ["N", 0.3333, 0.6667, 0.0711], ["N", 0.3333, 0.1667, 0.0711], ["N", 0.5, 0.5, 0.0711], ["N", 0.6667, 0.8333, 0.0711], ["N", 0.5, 0.0, 0.0711], ["N", 0.6667, 0.3333, 0.0711], ["N", 0.8333, 0.6667, 0.0711], ["N", 0.8333, 0.1667, 0.0711], ["Ga", 0.0, 0.5, 0.1141], ["Ga", 0.1667, 0.8333, 0.1141], ["Ga", 0.0, 0.0, 0.1141], ["Ga", 0.1667, 0.3333, 0.1141], ["Ga", 0.3333, 0.6667, 0.1141], ["Ga", 0.3333, 0.1667, 0.1141], ["Ga", 0.5, 0.5, 0.1141], ["Ga", 0.6667, 0.8333, 0.1141], ["Ga", 0.5, 0.0, 0.1141], ["Ga", 0.6667, 0.3333, 0.1141], ["Ga", 0.8333, 0.6667, 0.1141], ["Ga", 0.8333, 0.1667, 0.1141], ["N", 0.1667, 0.6667, 0.1282], ["N", 0.3333, 1.0, 0.1282], ["N", 0.1667, 0.1667, 0.1282], ["N", 0.3333, 0.5, 0.1282], ["N", 0.5, 0.8333, 0.1282], ["N", 0.5, 0.3333, 0.1282], ["N", 0.6667, 0.6667, 0.1282], ["N", 0.8333, 1.0, 0.1282], ["N", 0.6667, 0.1667, 0.1282], ["N", 0.8333, 0.5, 0.1282], ["N", 0.0, 0.8333, 0.1282], ["N", 1.0, 0.3333, 0.1282], ["Ga", 0.1667, 0.6667, 0.1711], ["Ga", 0.3333, 1.0, 0.1711], ["Ga", 0.1667, 0.1667, 0.1711], ["Ga", 0.3333, 0.5, 0.1711], ["Ga", 0.5, 0.8333, 0.1711], ["Ga", 0.5, 0.3333, 0.1711], ["Ga", 0.6667, 0.6667, 0.1711], ["Ga", 0.8333, 1.0, 0.1711], ["Ga", 0.6667, 0.1667, 0.1711], ["Ga", 0.8333, 0.5, 0.1711], ["Ga", 0.0, 0.8333, 0.1711], ["Ga", 1.0, 0.3333, 0.1711], ["N", 0.0, 0.5, 0.1852], ["N", 0.1667, 0.8333, 0.1852], ["N", 0.0, 0.0, 0.1852], ["N", 0.1667, 0.3333, 0.1852], ["N", 0.3333, 0.6667, 0.1852], ["N", 0.3333, 0.1667, 0.1852], ["N", 0.5, 0.5, 0.1852], ["N", 0.6667, 0.8333, 0.1852], ["N", 0.5, 0.0, 0.1852], ["N", 0.6667, 0.3333, 0.1852], ["N", 0.8333, 0.6667, 0.1852], ["N", 0.8333, 0.1667, 0.1852], ["Ga", 0.0, 0.5, 0.2282], ["Ga", 0.1667, 0.8333, 0.2282], ["Ga", 0.0, 0.0, 0.2282], ["Ga", 0.1667, 0.3333, 0.2282], ["Ga", 0.3333, 0.6667, 0.2282], ["Ga", 0.3333, 0.1667, 0.2282], ["Ga", 0.5, 0.5, 0.2282], ["Ga", 0.6667, 0.8333, 0.2282], ["Ga", 0.5, 0.0, 0.2282], ["Ga", 0.6667, 0.3333, 0.2282], ["Ga", 0.8333, 0.6667, 0.2282], ["Ga", 0.8333, 0.1667, 0.2282], ["N", 0.1667, 0.6667, 0.2422], ["N", 0.3333, 1.0, 0.2422], ["N", 0.1667, 0.1667, 0.2422], ["N", 0.3333, 0.5, 0.2422], ["N", 0.5, 0.8333, 0.2422], ["N", 0.5, 0.3333, 0.2422], ["N", 0.6667, 0.6667, 0.2422], ["N", 0.8333, 1.0, 0.2422], ["N", 0.6667, 0.1667, 0.2422], ["N", 0.8333, 0.5, 0.2422], ["N", 0.0, 0.8333, 0.2422], ["N", 1.0, 0.3333, 0.2422], ["H", 0.3333, 1.0, 0.2647], ["H", 0.1667, 0.1667, 0.2647], ["H", 0.3333, 0.5, 0.2647], ["H", 0.5, 0.8333, 0.2647], ["H", 0.6667, 0.6667, 0.2647], ["H", 0.6667, 0.1667, 0.2647], ["H", 0.8333, 0.5, 0.2647], ["H", 0.0, 0.8333, 0.2647], ["H", 1.0, 0.3333, 0.2647], ["Al", 0.5588, 0.7256, 0.9296], ["O", 0.99, 0.3005, 0.9153], ["O", 0.0017, 0.0328, 0.9589], ["O", 0.5588, 0.5803, 0.7503], ["Ge", 0.7383, 0.9894, 0.727], ["Al", 0.0098, 0.0158, 0.6928], ["O", 0.0319, 0.8521, 0.9184], ["O", 0.5184, 0.0548, 0.8698], ["Al", 0.5544, 0.9636, 0.7812], ["O", 0.4496, 0.5435, 0.9137], ["Al", 0.015, 0.4217, 0.7869], ["O", 0.0281, 0.9115, 0.8226], ["Al", 0.9281, 0.4122, 0.9284], ["O", 0.2421, 0.2702, 0.9162], ["O", 0.7638, 0.5729, 0.7829], ["O", 0.4868, 0.2558, 0.9044], ["O", 0.8042, 0.2069, 0.8671], ["O", 0.9775, 0.4854, 0.7556], ["O", 0.3368, 0.4046, 0.707], ["O", 0.2679, 0.5536, 0.8647], ["Al", 0.4693, 0.4148, 0.7318], ["Al", 0.4808, 0.0024, 0.8333], ["Al", 0.4003, 0.398, 0.8225], ["Al", 0.3343, 0.9716, 0.9515], ["Ge", 0.0109, 0.7771, 0.7396], ["O", 0.1455, 0.3165, 0.6566], ["O", 0.6256, 0.7716, 0.6525], ["O", 0.1305, 0.8015, 0.8668], ["O", 0.99, 0.5914, 0.9097], ["O", 0.9253, 0.0528, 0.7244], ["O", 0.164, 0.3399, 0.9604], ["O", 0.5068, 0.0144, 0.9611], ["O", 0.4782, 0.3103, 0.8024], ["O", 0.6779, 0.9878, 0.6899], ["O", 0.4402, 0.814, 0.7132], ["Al", 0.2897, 0.3051, 0.6743], ["O", 0.3341, 0.9409, 0.9137], ["O", 0.9875, 0.5309, 0.9591], ["Al", 0.3318, 0.2414, 0.8871], ["O", 0.3933, 0.6289, 0.9591], ["Al", 0.8426, 0.1436, 0.8994], ["O", 0.8905, 0.6077, 0.7282], ["O", 0.4488, 0.452, 0.654], ["O", 0.6802, 0.3245, 0.8456], ["O", 0.3255, 0.358, 0.7586], ["O", 0.1622, 0.6862, 0.7059], ["Al", 0.477, 0.2875, 0.9431], ["O", 0.5283, 0.6623, 0.6985], ["O", 0.1756, 0.568, 0.8032], ["O", 0.3236, 0.9896, 0.7051], ["O", 0.5262, 0.876, 0.8212], ["Al", 0.141, 0.5099, 0.8406], ["O", 0.0771, 0.317, 0.7694], ["O", 0.6994, 0.0709, 0.7549], ["O", 0.8279, 0.2228, 0.9623], ["O", 0.2054, 0.8465, 0.6538], ["O", 0.0808, 0.5258, 0.652], ["Al", 0.0652, 0.1935, 0.9333], ["O", 0.0231, 0.3305, 0.8259], ["O", 0.3302, 0.1619, 0.655], ["O", 0.3017, 0.5736, 0.7475], ["O", 0.1715, 0.8171, 0.7535], ["Al", 0.8729, 0.8823, 0.9352], ["O", 0.9088, 0.8295, 0.7606], ["O", 0.9387, 0.0587, 0.7936], ["O", 0.8899, 0.4336, 0.6905], ["Ge", 0.5229, 0.8002, 0.6796], ["O", 0.9876, 0.5137, 0.8526], ["Al", 0.7409, 0.744, 0.8739], ["Al", 0.7365, 0.44, 0.6821], ["Al", 0.9864, 0.0141, 0.7597], ["O", 0.1691, 0.0801, 0.7593], ["Al", 0.2104, 0.3964, 0.7364], ["O", 0.1788, 0.8207, 0.9621], ["O", 0.4551, 0.4166, 0.9614], ["O", 0.5037, 0.0226, 0.6552], ["Al", 0.1755, 0.9462, 0.8403], ["Al", 0.8735, 0.906, 0.8182], ["O", 0.3604, 0.7161, 0.6567], ["Al", 0.639, 0.2977, 0.8053], ["Al", 0.339, 0.6198, 0.7854], ["O", 0.3199, 0.9718, 0.8222], ["O", 0.6211, 0.2948, 0.9615], ["O", 0.6355, 0.2034, 0.7065], ["O", 0.4879, 0.7895, 0.9032], ["Al", 0.4919, 0.6962, 0.7369], ["O", 0.3836, 0.3789, 0.861], ["O", 0.7138, 0.7853, 0.7994], ["Ge", 0.9723, 0.642, 0.874], ["Al", 0.0099, 0.3602, 0.6734], ["Al", 0.495, 0.9446, 0.9008], ["O", 0.444, 0.9973, 0.7543], ["O", 0.8306, 0.6548, 0.8647], ["Al", 0.331, 0.4499, 0.9426], ["Al", 0.8529, 0.3371, 0.8405], ["Al", 0.2416, 0.0734, 0.724], ["O", 0.7509, 0.5893, 0.6583], ["O", 0.1819, 0.1526, 0.6979], ["Al", 0.6704, 0.1758, 0.945], ["O", 0.9228, 0.0476, 0.9108], ["Al", 0.0109, 0.7045, 0.9426], ["Al", 0.3098, 0.8475, 0.7287], ["O", 0.6644, 0.0678, 0.9148], ["O", 0.0582, 0.9072, 0.7123], ["Al", 0.1808, 0.9237, 0.897], ["O", 0.4697, 0.7833, 0.7706], ["O", 0.2328, 0.2499, 0.8108], ["O", 0.7302, 0.7624, 0.911], ["O", 0.8497, 0.2115, 0.6571], ["Al", 0.0707, 0.23, 0.8029], ["O", 0.4184, 0.2167, 0.7383], ["O", 0.6856, 0.8229, 0.7385], ["O", 0.7537, 0.3221, 0.9139], ["O", 0.7744, 0.8837, 0.8495], ["O", 0.843, 0.3755, 0.8021], ["Al", 0.3423, 0.0151, 0.6673], ["Al", 0.7192, 0.6923, 0.7685], ["O", 0.6909, 0.8362, 0.9573], ["Al", 0.195, 0.6908, 0.6688], ["O", 0.0823, 0.3983, 0.7098], ["Al", 0.5878, 0.7562, 0.8273], ["Al", 0.8185, 0.4835, 0.7621], ["O", 0.6631, 0.3142, 0.7621], ["Al", 0.5924, 0.5758, 0.6762], ["O", 0.2278, 0.0665, 0.8728], ["O", 0.3354, 0.1296, 0.9594], ["O", 0.4305, 0.5681, 0.8103], ["Ge", 0.556, 0.1675, 0.7402], ["Al", 0.4107, 0.5475, 0.877], ["Al", 0.6459, 0.237, 0.8814], ["Al", 0.3192, 0.2225, 0.7787], ["O", 0.5691, 0.6514, 0.8584], ["O", 0.8723, 0.7184, 0.9593], ["O", 0.6059, 0.4563, 0.7026], ["O", 0.6661, 0.303, 0.6554], ["O", 0.588, 0.1152, 0.8044], ["Al", 0.0177, 0.5213, 0.7184], ["O", 0.9558, 0.975, 0.6577], ["Al", 0.6727, 0.1513, 0.6729]]}, "structure_after_r2scan": {"lattice_angstrom": [[9.567, 5.524, 0.0], [-9.567, 5.524, 0.0], [0.0, 0.0, 45.527]], "sites_fractional": [["Ga", 0.0086, 0.5051, 0.6141], ["Ga", 0.1665, 0.8364, 0.6138], ["Ga", 0.9958, 0.9986, 0.6195], ["Ga", 0.1638, 0.3333, 0.6164], ["Ga", 0.3403, 0.6725, 0.6157], ["Ga", 0.3346, 0.171, 0.6148], ["Ga", 0.4935, 0.4946, 0.6152], ["Ga", 0.667, 0.8308, 0.615], ["Ga", 0.5017, 0.0025, 0.614], ["Ga", 0.6673, 0.3313, 0.6162], ["Ga", 0.8214, 0.6566, 0.6199], ["Ga", 0.8376, 0.1708, 0.6167], ["N", 0.1736, 0.6734, 0.601], ["N", 0.3344, 0.0035, 0.6013], ["N", 0.1634, 0.165, 0.6028], ["N", 0.3298, 0.5015, 0.6021], ["N", 0.5029, 0.8373, 0.6012], ["N", 0.5027, 0.3335, 0.6013], ["N", 0.6637, 0.6613, 0.6018], ["N", 0.8327, 0.0015, 0.603], ["N", 0.6699, 0.1669, 0.6017], ["N", 0.8368, 0.5006, 0.6034], ["N", 0.9923, 0.8279, 0.6046], ["N", 0.0007, 0.3345, 0.6014], ["Ga", 0.1681, 0.6676, 0.5586], ["Ga", 0.3337, 0.0008, 0.5586], ["Ga", 0.1654, 0.1659, 0.5598], ["Ga", 0.3326, 0.5001, 0.5592], ["Ga", 0.5005, 0.8338, 0.5587], ["Ga", 0.5007, 0.3334, 0.5589], ["Ga", 0.6668, 0.6656, 0.5593], ["Ga", 0.8336, 0.0007, 0.5599], ["Ga", 0.6678, 0.167, 0.5591], ["Ga", 0.8336, 0.5008, 0.5599], ["Ga", 0.9974, 0.8323, 0.5605], ["Ga", 0.0, 0.3329, 0.5589], ["N", 0.0, 0.5, 0.5452], ["N", 0.1667, 0.8333, 0.5452], ["N", 0.0, 0.0, 0.5452], ["N", 0.1667, 0.3333, 0.5452], ["N", 0.3333, 0.6667, 0.5452], ["N", 0.3333, 0.1667, 0.5452], ["N", 0.5, 0.5, 0.5452], ["N", 0.6667, 0.8333, 0.5452], ["N", 0.5, 0.0, 0.5452], ["N", 0.6667, 0.3333, 0.5452], ["N", 0.8333, 0.6667, 0.5452], ["N", 0.8333, 0.1667, 0.5452], ["Ga", 0.0, 0.5, 0.5022], ["Ga", 0.1667, 0.8333, 0.5022], ["Ga", 0.0, 0.0, 0.5022], ["Ga", 0.1667, 0.3333, 0.5022], ["Ga", 0.3333, 0.6667, 0.5022], ["Ga", 0.3333, 0.1667, 0.5022], ["Ga", 0.5, 0.5, 0.5022], ["Ga", 0.6667, 0.8333, 0.5022], ["Ga", 0.5, 0.0, 0.5022], ["Ga", 0.6667, 0.3333, 0.5022], ["Ga", 0.8333, 0.6667, 0.5022], ["Ga", 0.8333, 0.1667, 0.5022], ["N", 0.1667, 0.6667, 0.4881], ["N", 0.3333, 1.0, 0.4881], ["N", 0.1667, 0.1667, 0.4881], ["N", 0.3333, 0.5, 0.4881], ["N", 0.5, 0.8333, 0.4881], ["N", 0.5, 0.3333, 0.4881], ["N", 0.6667, 0.6667, 0.4881], ["N", 0.8333, 1.0, 0.4881], ["N", 0.6667, 0.1667, 0.4881], ["N", 0.8333, 0.5, 0.4881], ["N", 0.0, 0.8333, 0.4881], ["N", 1.0, 0.3333, 0.4881], ["Ga", 0.1667, 0.6667, 0.4451], ["Ga", 0.3333, 1.0, 0.4451], ["Ga", 0.1667, 0.1667, 0.4451], ["Ga", 0.3333, 0.5, 0.4451], ["Ga", 0.5, 0.8333, 0.4451], ["Ga", 0.5, 0.3333, 0.4451], ["Ga", 0.6667, 0.6667, 0.4451], ["Ga", 0.8333, 1.0, 0.4451], ["Ga", 0.6667, 0.1667, 0.4451], ["Ga", 0.8333, 0.5, 0.4451], ["Ga", 0.0, 0.8333, 0.4451], ["Ga", 1.0, 0.3333, 0.4451], ["N", 0.0, 0.5, 0.4311], ["N", 0.1667, 0.8333, 0.4311], ["N", 0.0, 0.0, 0.4311], ["N", 0.1667, 0.3333, 0.4311], ["N", 0.3333, 0.6667, 0.4311], ["N", 0.3333, 0.1667, 0.4311], ["N", 0.5, 0.5, 0.4311], ["N", 0.6667, 0.8333, 0.4311], ["N", 0.5, 0.0, 0.4311], ["N", 0.6667, 0.3333, 0.4311], ["N", 0.8333, 0.6667, 0.4311], ["N", 0.8333, 0.1667, 0.4311], ["Ga", 0.0, 0.5, 0.3881], ["Ga", 0.1667, 0.8333, 0.3881], ["Ga", 0.0, 0.0, 0.3881], ["Ga", 0.1667, 0.3333, 0.3881], ["Ga", 0.3333, 0.6667, 0.3881], ["Ga", 0.3333, 0.1667, 0.3881], ["Ga", 0.5, 0.5, 0.3881], ["Ga", 0.6667, 0.8333, 0.3881], ["Ga", 0.5, 0.0, 0.3881], ["Ga", 0.6667, 0.3333, 0.3881], ["Ga", 0.8333, 0.6667, 0.3881], ["Ga", 0.8333, 0.1667, 0.3881], ["N", 0.1667, 0.6667, 0.374], ["N", 0.3333, 1.0, 0.374], ["N", 0.1667, 0.1667, 0.374], ["N", 0.3333, 0.5, 0.374], ["N", 0.5, 0.8333, 0.374], ["N", 0.5, 0.3333, 0.374], ["N", 0.6667, 0.6667, 0.374], ["N", 0.8333, 1.0, 0.374], ["N", 0.6667, 0.1667, 0.374], ["N", 0.8333, 0.5, 0.374], ["N", 0.0, 0.8333, 0.374], ["N", 1.0, 0.3333, 0.374], ["H", 0.3333, 1.0, 0.3516], ["H", 0.1667, 0.1667, 0.3516], ["H", 0.3333, 0.5, 0.3516], ["H", 0.5, 0.8333, 0.3516], ["H", 0.6667, 0.6667, 0.3516], ["H", 0.6667, 0.1667, 0.3516], ["H", 0.8333, 0.5, 0.3516], ["H", 0.0, 0.8333, 0.3516], ["H", 1.0, 0.3333, 0.3516], ["Ga", 0.9975, 0.5002, 0.9986], ["Ga", 0.1637, 0.827, 0.0033], ["Ga", 0.0017, 0.0057, 0.9989], ["Ga", 0.1651, 0.3348, 0.0012], ["Ga", 0.3422, 0.6624, 0.9972], ["Ga", 0.3317, 0.1644, 0.0014], ["Ga", 0.4959, 0.4924, 0.0005], ["Ga", 0.6692, 0.8355, 0.9976], ["Ga", 0.5049, 0.0012, 0.0024], ["Ga", 0.6635, 0.3316, 0.0018], ["Ga", 0.8336, 0.6725, 0.9986], ["Ga", 0.8341, 0.1719, 0.0004], ["N", 0.1711, 0.6615, 0.0132], ["N", 0.333, 0.997, 0.0146], ["N", 0.1679, 0.1683, 0.0142], ["N", 0.3338, 0.4974, 0.0149], ["N", 0.5017, 0.832, 0.0132], ["N", 0.4974, 0.3291, 0.0157], ["N", 0.6633, 0.6643, 0.0126], ["N", 0.8332, 0.0026, 0.0136], ["N", 0.6666, 0.1676, 0.0159], ["N", 0.8314, 0.5027, 0.0132], ["N", 0.001, 0.8377, 0.0145], ["N", 0.0004, 0.3374, 0.0144], ["Ga", 0.1678, 0.6645, 0.0564], ["Ga", 0.3336, 0.9999, 0.0575], ["Ga", 0.1664, 0.1666, 0.057], ["Ga", 0.3334, 0.4999, 0.0571], ["Ga", 0.5002, 0.832, 0.0564], ["Ga", 0.4997, 0.3331, 0.0577], ["Ga", 0.6663, 0.6664, 0.0561], ["Ga", 0.833, 0.0002, 0.0563], ["Ga", 0.6671, 0.167, 0.0579], ["Ga", 0.8334, 0.5009, 0.0564], ["Ga", 0.9995, 0.8342, 0.057], ["Ga", 1.0, 0.3342, 0.057], ["N", 0.0, 0.5, 0.0711], ["N", 0.1667, 0.8333, 0.0711], ["N", 0.0, 0.0, 0.0711], ["N", 0.1667, 0.3333, 0.0711], ["N", 0.3333, 0.6667, 0.0711], ["N", 0.3333, 0.1667, 0.0711], ["N", 0.5, 0.5, 0.0711], ["N", 0.6667, 0.8333, 0.0711], ["N", 0.5, 0.0, 0.0711], ["N", 0.6667, 0.3333, 0.0711], ["N", 0.8333, 0.6667, 0.0711], ["N", 0.8333, 0.1667, 0.0711], ["Ga", 0.0, 0.5, 0.1141], ["Ga", 0.1667, 0.8333, 0.1141], ["Ga", 0.0, 0.0, 0.1141], ["Ga", 0.1667, 0.3333, 0.1141], ["Ga", 0.3333, 0.6667, 0.1141], ["Ga", 0.3333, 0.1667, 0.1141], ["Ga", 0.5, 0.5, 0.1141], ["Ga", 0.6667, 0.8333, 0.1141], ["Ga", 0.5, 0.0, 0.1141], ["Ga", 0.6667, 0.3333, 0.1141], ["Ga", 0.8333, 0.6667, 0.1141], ["Ga", 0.8333, 0.1667, 0.1141], ["N", 0.1667, 0.6667, 0.1282], ["N", 0.3333, 1.0, 0.1282], ["N", 0.1667, 0.1667, 0.1282], ["N", 0.3333, 0.5, 0.1282], ["N", 0.5, 0.8333, 0.1282], ["N", 0.5, 0.3333, 0.1282], ["N", 0.6667, 0.6667, 0.1282], ["N", 0.8333, 1.0, 0.1282], ["N", 0.6667, 0.1667, 0.1282], ["N", 0.8333, 0.5, 0.1282], ["N", 0.0, 0.8333, 0.1282], ["N", 1.0, 0.3333, 0.1282], ["Ga", 0.1667, 0.6667, 0.1711], ["Ga", 0.3333, 1.0, 0.1711], ["Ga", 0.1667, 0.1667, 0.1711], ["Ga", 0.3333, 0.5, 0.1711], ["Ga", 0.5, 0.8333, 0.1711], ["Ga", 0.5, 0.3333, 0.1711], ["Ga", 0.6667, 0.6667, 0.1711], ["Ga", 0.8333, 1.0, 0.1711], ["Ga", 0.6667, 0.1667, 0.1711], ["Ga", 0.8333, 0.5, 0.1711], ["Ga", 0.0, 0.8333, 0.1711], ["Ga", 1.0, 0.3333, 0.1711], ["N", 0.0, 0.5, 0.1852], ["N", 0.1667, 0.8333, 0.1852], ["N", 0.0, 0.0, 0.1852], ["N", 0.1667, 0.3333, 0.1852], ["N", 0.3333, 0.6667, 0.1852], ["N", 0.3333, 0.1667, 0.1852], ["N", 0.5, 0.5, 0.1852], ["N", 0.6667, 0.8333, 0.1852], ["N", 0.5, 0.0, 0.1852], ["N", 0.6667, 0.3333, 0.1852], ["N", 0.8333, 0.6667, 0.1852], ["N", 0.8333, 0.1667, 0.1852], ["Ga", 0.0, 0.5, 0.2282], ["Ga", 0.1667, 0.8333, 0.2282], ["Ga", 0.0, 0.0, 0.2282], ["Ga", 0.1667, 0.3333, 0.2282], ["Ga", 0.3333, 0.6667, 0.2282], ["Ga", 0.3333, 0.1667, 0.2282], ["Ga", 0.5, 0.5, 0.2282], ["Ga", 0.6667, 0.8333, 0.2282], ["Ga", 0.5, 0.0, 0.2282], ["Ga", 0.6667, 0.3333, 0.2282], ["Ga", 0.8333, 0.6667, 0.2282], ["Ga", 0.8333, 0.1667, 0.2282], ["N", 0.1667, 0.6667, 0.2422], ["N", 0.3333, 1.0, 0.2422], ["N", 0.1667, 0.1667, 0.2422], ["N", 0.3333, 0.5, 0.2422], ["N", 0.5, 0.8333, 0.2422], ["N", 0.5, 0.3333, 0.2422], ["N", 0.6667, 0.6667, 0.2422], ["N", 0.8333, 1.0, 0.2422], ["N", 0.6667, 0.1667, 0.2422], ["N", 0.8333, 0.5, 0.2422], ["N", 0.0, 0.8333, 0.2422], ["N", 1.0, 0.3333, 0.2422], ["H", 0.3333, 1.0, 0.2647], ["H", 0.1667, 0.1667, 0.2647], ["H", 0.3333, 0.5, 0.2647], ["H", 0.5, 0.8333, 0.2647], ["H", 0.6667, 0.6667, 0.2647], ["H", 0.6667, 0.1667, 0.2647], ["H", 0.8333, 0.5, 0.2647], ["H", 0.0, 0.8333, 0.2647], ["H", 1.0, 0.3333, 0.2647], ["Al", 0.5562, 0.7327, 0.9299], ["O", 0.9882, 0.309, 0.9158], ["O", 0.9995, 0.0396, 0.9593], ["O", 0.5584, 0.5824, 0.7511], ["Ge", 0.7381, 0.9929, 0.7278], ["Al", 0.0106, 0.02, 0.6932], ["O", 0.0296, 0.8604, 0.9186], ["O", 0.5171, 0.0633, 0.8699], ["Al", 0.5525, 0.9682, 0.7817], ["O", 0.4477, 0.5506, 0.9137], ["Al", 0.0151, 0.4275, 0.7873], ["O", 0.0243, 0.9165, 0.8236], ["Al", 0.9287, 0.4242, 0.9275], ["O", 0.2399, 0.2771, 0.9164], ["O", 0.764, 0.5761, 0.7839], ["O", 0.4846, 0.2634, 0.9048], ["O", 0.8042, 0.2165, 0.8673], ["O", 0.9771, 0.4884, 0.7558], ["O", 0.3379, 0.4098, 0.7073], ["O", 0.2645, 0.5593, 0.8654], ["Al", 0.4685, 0.4172, 0.7324], ["Al", 0.4789, 0.0106, 0.8333], ["Al", 0.3972, 0.4026, 0.8225], ["Al", 0.3324, 0.9775, 0.9515], ["Ge", 0.0092, 0.7789, 0.7398], ["O", 0.1455, 0.3188, 0.6571], ["O", 0.6255, 0.774, 0.653], ["O", 0.1302, 0.8107, 0.867], ["O", 0.9886, 0.6011, 0.9094], ["O", 0.9248, 0.0552, 0.7251], ["O", 0.1634, 0.3459, 0.9608], ["O", 0.5048, 0.0201, 0.9611], ["O", 0.4758, 0.3146, 0.8028], ["O", 0.6775, 0.9903, 0.6907], ["O", 0.4391, 0.8156, 0.7136], ["Al", 0.2895, 0.3084, 0.6751], ["O", 0.3321, 0.9499, 0.9137], ["O", 0.9859, 0.5377, 0.959], ["Al", 0.3304, 0.2491, 0.8874], ["O", 0.3924, 0.6339, 0.9595], ["Al", 0.8418, 0.1529, 0.8995], ["O", 0.8885, 0.6094, 0.7286], ["O", 0.4483, 0.4538, 0.6545], ["O", 0.6795, 0.3324, 0.8456], ["O", 0.3235, 0.3588, 0.7588], ["O", 0.1613, 0.6869, 0.7063], ["Al", 0.4762, 0.2937, 0.9434], ["O", 0.5331, 0.6676, 0.6994], ["O", 0.174, 0.5762, 0.8034], ["O", 0.3221, 0.9906, 0.7055], ["O", 0.5229, 0.8823, 0.8216], ["Al", 0.1396, 0.5175, 0.8407], ["O", 0.0781, 0.3233, 0.77], ["O", 0.6984, 0.076, 0.7553], ["O", 0.8249, 0.224, 0.9629], ["O", 0.206, 0.8468, 0.6542], ["O", 0.0792, 0.5269, 0.6525], ["Al", 0.0629, 0.2012, 0.9336], ["O", 0.022, 0.3379, 0.826], ["O", 0.3296, 0.1623, 0.6555], ["O", 0.3022, 0.577, 0.748], ["O", 0.1697, 0.8178, 0.7538], ["Al", 0.8705, 0.8899, 0.9354], ["O", 0.9082, 0.8313, 0.7613], ["O", 0.9368, 0.0625, 0.7936], ["O", 0.8881, 0.4341, 0.691], ["Ge", 0.5234, 0.8026, 0.6802], ["O", 0.9861, 0.5219, 0.8527], ["Al", 0.7387, 0.7531, 0.8742], ["Al", 0.735, 0.441, 0.6827], ["Al", 0.9859, 0.0157, 0.7603], ["O", 0.1683, 0.0809, 0.7599], ["Al", 0.2106, 0.4, 0.7368], ["O", 0.177, 0.8267, 0.9622], ["O", 0.4533, 0.4219, 0.9615], ["O", 0.5034, 0.0239, 0.6557], ["Al", 0.1747, 0.9565, 0.8404], ["Al", 0.8706, 0.9114, 0.8187], ["O", 0.3601, 0.7164, 0.6573], ["Al", 0.637, 0.304, 0.8054], ["Al", 0.3367, 0.6253, 0.7858], ["O", 0.3196, 0.9842, 0.8223], ["O", 0.6196, 0.2994, 0.9618], ["O", 0.6347, 0.2062, 0.7067], ["O", 0.4848, 0.7985, 0.9043], ["Al", 0.4923, 0.6994, 0.7377], ["O", 0.3823, 0.3858, 0.8612], ["O", 0.7118, 0.7882, 0.8002], ["Ge", 0.9709, 0.6515, 0.8736], ["Al", 0.0092, 0.3618, 0.6739], ["Al", 0.4928, 0.9534, 0.9009], ["O", 0.4423, 0.0005, 0.7548], ["O", 0.8278, 0.6632, 0.8652], ["Al", 0.3297, 0.4561, 0.9427], ["Al", 0.8518, 0.3451, 0.8404], ["Al", 0.2413, 0.0755, 0.7245], ["O", 0.7508, 0.5911, 0.6588], ["O", 0.1823, 0.1566, 0.6988], ["Al", 0.6705, 0.183, 0.9452], ["O", 0.9199, 0.0558, 0.9112], ["Al", 0.0091, 0.7122, 0.9425], ["Al", 0.3092, 0.8492, 0.7294], ["O", 0.6627, 0.0773, 0.9145], ["O", 0.0568, 0.91, 0.7128], ["Al", 0.1784, 0.9321, 0.8972], ["O", 0.4682, 0.7878, 0.7711], ["O", 0.2298, 0.253, 0.8112], ["O", 0.7277, 0.7701, 0.9113], ["O", 0.849, 0.213, 0.6575], ["Al", 0.068, 0.2342, 0.8032], ["O", 0.4174, 0.2185, 0.7386], ["O", 0.6843, 0.8274, 0.7401], ["O", 0.7535, 0.3313, 0.914], ["O", 0.7724, 0.8929, 0.85], ["O", 0.842, 0.3827, 0.8019], ["Al", 0.3416, 0.0155, 0.6678], ["Al", 0.7184, 0.6947, 0.7694], ["O", 0.6888, 0.8418, 0.9578], ["Al", 0.1949, 0.691, 0.6692], ["O", 0.0814, 0.3998, 0.7102], ["Al", 0.5852, 0.7627, 0.8276], ["Al", 0.8187, 0.4865, 0.7631], ["O", 0.6613, 0.3184, 0.7624], ["Al", 0.5921, 0.5779, 0.6766], ["O", 0.2252, 0.075, 0.8731], ["O", 0.3353, 0.1358, 0.9599], ["O", 0.4265, 0.5726, 0.8108], ["Ge", 0.5556, 0.1705, 0.7406], ["Al", 0.4082, 0.5533, 0.877], ["Al", 0.6466, 0.2447, 0.8815], ["Al", 0.3171, 0.2243, 0.7792], ["O", 0.5667, 0.6604, 0.859], ["O", 0.871, 0.7245, 0.9597], ["O", 0.6049, 0.4582, 0.703], ["O", 0.6656, 0.3046, 0.6558], ["O", 0.5879, 0.1216, 0.8046], ["Al", 0.016, 0.523, 0.7186], ["O", 0.9578, 0.9795, 0.6581], ["Al", 0.6721, 0.1532, 0.6734]]}, "definitions": "The barrier for holes is the channel's valence edge less the insulator's, and that for electrons is the insulator's conduction edge less the channel's. By our own rule, the glass's valence edge passes over one filled level for every 20 anions, which in oxides usually puts it 0.2 to 0.7 eV under the highest, and with nitrogen can put it further. Its conduction edge passes over up to as many empty levels that are spread over fewer than ten atoms.", "run_times": ["r²SCAN and HSE06 on the channel's crystal (4 atoms): 11 s on 16 vCPUs (Intel Xeon).", "melt, quench and vibrations of the glass with PET-MAD, 6 runs (125 atoms): 2,701 to 3,593 s each on 4 vCPUs (AMD EPYC).", "r²SCAN relaxation of the glass in the DFT code, 6 runs (125 atoms): 142 to 636 s each on 16 vCPUs (AMD EPYC, Intel Xeon).", "levels of the glass in the DFT code, once with HSE06 and twice with dielectric-dependent PBE0, 6 runs (125 atoms): 190 to 408 s each on 16 vCPUs (AMD EPYC, Intel Xeon).", "melt and quench of the insulator on the channel with PET-MAD, 10 runs (307 atoms): 1,398 to 2,765 s each on 16 vCPUs (AMD EPYC).", "r²SCAN relaxation of the stack in the DFT code, 10 runs (397 atoms): 320 to 1,260 s each on 16 vCPUs (AMD EPYC, Intel Xeon)."]}